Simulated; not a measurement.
{"step": "cyclo[CH(SiI2)CHCHCHCH]* → cyclo[CH(SiI)CHCHCHCH]* + I*", "face": "TiSi(210)", "about": "Part of a network of reactions for the thermal atomic layer deposition of TiSi on itself. The slab was cut from the crystal at rev-vdW-DF2's lattice (a = 6.520, b = 3.632, c = 4.994 Å), and is 8.2 Å thick, with its lowest 56% of atoms held and Si outermost. In rev-vdW-DF2 it had the lowest surface energy of 38 endings of 9 low-index faces that aren't polar, each in its smallest cell, at chemical potentials midway between those of the film's equilibria with its two neighbouring solids. In rev-vdW-DF2's tests of this slab with Cl, CO and an adatom, a finer k-mesh than the energies' moved an energy of adsorption by up to 0.005 eV (0.3%), a wider cell (where the site was the same) by 0.006 eV (0.4%), and more held layers by 0.03 eV (1.6%), where the percentages are of those energies' mean size.", "method": "Plane-wave PAW DFT in our DFT code. rev-vdW-DF2 made the structures and vibrations, from starts that learned potentials proposed, and r²SCAN+rVV10, optB88-vdW and RPBE are single points on those structures. optB88-vdW is close kin to rev-vdW-DF2, so their agreement shows little, and RPBE has no dispersion, so it binds large fragments too weakly. A star marks what is adsorbed. Each fragment is alone in its cell on a clean face, where a film that grows is crowded and rough. Energies are electronic, with no zero-point energy unless they say so. The slab is Ti32Si32, with its lowest 36 atoms held, in a cell of 0.97 nm² by 25 Å, with a dipole correction. Its k-mesh is 2×2 shifted for structures and 3×3 shifted for energies, which are extrapolated from a Gaussian smearing of 0.2 eV. Each energy had a search for lower electronic states. rev-vdW-DF2's also tested for a magnet, and the other methods have spin only where it found one. Wavenumbers are with the slab held still, so by the reduced mass the stretch of a bond to one of its atoms is too low, by up to about half where that atom is much the lighter. Reactants and products are each at their lowest found, and apart, from runs that aren't among those timed here. Atoms count as bonded within 1.22 times the sum of their covalent radii plus 0.1 Å, and hollows of different stacking aren't told apart.", "search": "The learned potential PET-MAD began 18 scans and 40 guesses with the bonds half made, and refined the lowest, which it also tried at 24 other places. Another learned potential climbed from 32 copies of the lowest tops. DFT tried 4 of the lowest paths, and a lower one may exist. Moves between sites and conformers are taken to be faster than the step. One calculator jumped between all these structures, which is the likely cause of any warning on its trajectory's energy.", "known_errors": ["Against 15 barriers of small molecules on Ru, Rh, Ir and NiAl, derived from measurements (three are those of functionals that match molecular beams, one of them RPBE), the mean absolute error was 0.41 eV (46% of the mean size) in rev-vdW-DF2, 0.50 (55%) in r²SCAN+rVV10, 0.35 (39%) in optB88-vdW and 0.16 (18%) in RPBE. On average rev-vdW-DF2 put the 7 from the gas 0.56 eV (77%) too low, the 5 splittings on the surface 0.29 eV (31%) too low and the 3 recombinations 0.28 eV (22%) too high. In rev-vdW-DF2, 29 differences between them of over 0.2 eV (0.87 on average) were 58% off, and 86% had the right sign. So rev-vdW-DF2 missed our pass mark (0.2 eV and 25%, with differences under 50% off and 85% right in sign). RPBE met it. Trends between faces are barely tested. No measured case had a halogen, a precursor or a large ligand, or was on Mo or a silicide.", "A random 162 steps were searched again on PET-MAD alone, about three times as hard and from another seed. In rev-vdW-DF2 its top was over 0.1 eV lower (about 14% of a typical barrier) in 24, and that much higher in 11. Only 10 of the lower ones were converged saddles that lead to the products, and those were at most 0.5 eV lower.", "As a test of the program alone, VASP made r²SCAN+rVV10 single points on the same structures for 1099 steps of smaller fragments without spin. Its barriers differed from our DFT code's by a mean 0.004 eV (0.6% of their mean size), and by at most 0.03."], "outcome": "The top is a saddle that was converged on DFT's forces, with a negative curvature along its mode. DFT relaxations from its two sides gave the structures before and after it. Those could stop at 0.05 eV/Å, so either may be a shelf and no true minimum.", "top_above_the_reactants_eV": {"rev-vdW-DF2": 0.01, "r²SCAN+rVV10": 0.02, "optB88-vdW": 0.01, "RPBE": 0.02, "range": "0.01 eV, of values near zero (0.01 eV without RPBE)"}, "reaction_energy_eV": {"rev-vdW-DF2": 0.01, "r²SCAN+rVV10": -0.06, "optB88-vdW": -0.07, "RPBE": -0.37, "range": "0.38 eV, 298% of their mean size (0.08 eV without RPBE)", "signs": "too near zero to tell"}, "rates": {"about": "By transition-state theory, at kT/h over the highest in free energy of the top and the two sides, with no tunnelling, diffusion or count of equivalent paths. Where two fragments meet, a constant is per site, and is to be multiplied by both coverages. The adsorbate's atoms vibrate harmonically on a rigid slab, with imaginary modes and those under 50 cm⁻¹ raised to that, which understates the entropy of what is loosely bound.", "°C": [200, 300, 400], "forward": {"rev-vdW-DF2_zero_point_change_to_the_top_eV": -0.01, "rev-vdW-DF2_prefactor_over_the_top_at_300_°C_per_s": "1.9e+12", "log10_rate_constant_per_s": {"rev-vdW-DF2": [12.3, 12.3, 12.3], "r²SCAN+rVV10": [12.1, 12.2, 12.2], "optB88-vdW": [12.3, 12.3, 12.3], "RPBE": [12.1, 12.1, 12.2], "range": [0.2, 0.2, 0.1], "range_without_RPBE": [0.2, 0.1, 0.1]}}, "backward": {"rev-vdW-DF2_zero_point_change_to_the_top_eV": -0.04, "rev-vdW-DF2_prefactor_over_the_top_at_300_°C_per_s": "2.8e+11", "log10_rate_constant_per_s": {"rev-vdW-DF2": [11.9, 11.8, 11.7], "r²SCAN+rVV10": [11.0, 11.1, 11.1], "optB88-vdW": [11.1, 11.1, 11.2], "RPBE": [7.7, 8.3, 8.8], "range": [4.2, 3.5, 2.9], "range_without_RPBE": [0.9, 0.7, 0.6]}}}, "in_rev-vdW-DF2": {"apart": {"cyclo[CH(SiI2)CHCHCHCH]*": "I to 1 Ti (×2); Si to 1 Si and 1 Ti; C to 1 Si; C to 2 Ti; C to 1 Ti (×2)", "I*": "I to 2 Ti", "cyclo[CH(SiI)CHCHCHCH]*": "I to 1 Ti; Si to 1 Si and 2 Ti"}, "along_the_path": {"before": {"eV_against_the_top_on_the_structures_mesh": -0.01, "parting_I1–Si2_Å": 2.84, "bonded": "I to 1 Ti (×2); Si to 1 Si and 1 Ti; C to 1 Si; C to 2 Ti; C to 1 Ti (×2)"}, "top": {"eV_against_the_top_on_the_structures_mesh": 0.0, "parting_I1–Si2_Å": 3.14, "bonded": "I to 1 Ti (×2); Si to 1 Si and 1 Ti; C to 1 Si; C to 2 Ti; C to 1 Ti (×2)"}, "after": {"eV_against_the_top_on_the_structures_mesh": -0.05, "parting_I1–Si2_Å": 4.04, "bonded": "I to 1 Ti (×2); Si to 2 Si and 2 Ti; C to 1 Si and 1 Ti; C to 2 Ti; C to 1 Ti (×2)"}}, "at_the_top": {"bonds_to_the_slab_Å": {"I1–Ti(s)": [2.83], "Si2–Ti(s)": [2.42], "Si2–Si(s)": [2.75], "I3–Ti(s)": [2.98], "C6–Si(s)": [1.98], "C8–Ti(s)": [2.42, 2.59], "C10–Ti(s)": [2.37], "C12–Ti(s)": [2.6]}, "own_bonds_Å": {"I1–Si2": 3.14, "Si2–I3": 2.69, "Si2–C4": 1.94, "C4–C6": 1.55, "C6–C8": 1.51, "C8–C10": 1.43, "C4–C12": 1.5, "C10–C12": 1.39}, "bader_charge_e": -1.65, "bader_charges_e": {"I1": -0.5, "Si2": 0.81, "I3": -0.47, "C4": -0.58, "C6": -0.55, "C8": -0.32, "C10": -0.13, "C12": -0.14}, "work_function_eV": {"clean": 4.59, "with_it": 4.52}, "d_band_centre_of_the_bonded_atoms_when_clean_eV": 1.04, "largest_move_of_a_slab_atom_Å": 0.22, "wavenumbers_cm-1": "35i 38 44 55 68 96 106 119 154 180 250 257 305 315 447 571 643 719 755 782 808 854 882 915 950 975 1009 1042 1073 1142 1191 1230 1333 1421 2862 2911 2979 3093 3115", "structure_Å": "I1 0.00 0.00 2.49; Si2 -2.79 -1.03 1.51; I3 -5.03 -0.06 2.63; C4 -2.41 -2.64 2.52; H5 -2.23 -2.40 3.58; C6 -1.19 -3.26 1.79; H7 -0.23 -3.14 2.32; C8 -1.56 -4.68 1.44; H9 -0.80 -5.49 1.47; C10 -2.88 -4.91 1.94; H11 -3.39 -5.87 1.96; C12 -3.46 -3.70 2.34; H13 -4.46 -3.62 2.76; Ti(s) 0.62 -0.45 -0.24; Ti(s) -2.62 -0.71 -0.89; Si(s) -0.99 -2.45 0.00; Ti(s) -5.43 0.51 -0.26; Ti(s) -0.35 -5.20 -0.79; Ti(s) -3.16 -3.97 -0.23"}}, "run_times": ["a search for a fragment's poses with the learned potential PET-MAD (77 atoms): 511 s on 16 vCPUs (Intel Xeon).", "a search for a step's saddles with the learned potential PET-MAD (77 atoms): 490 s on 16 vCPUs (AMD EPYC).", "rev-vdW-DF2 search for a saddle and its ends in our DFT code, with the learned potential PET-MAD choosing the steps, 2 runs (77 atoms): 305 to 628 s each on 16 vCPUs (AMD EPYC, Intel Xeon).", "rev-vdW-DF2 relaxation of a slab in our DFT code (64 atoms): 52 s on 16 vCPUs (Intel Xeon).", "rev-vdW-DF2 single point on a slab in our DFT code, with a search for lower electronic states, 3 runs (64 to 77 atoms): 60 to 546 s each on 16 vCPUs (AMD EPYC, Intel Xeon).", "r²SCAN+rVV10 single point on a slab in our DFT code, with a search for lower electronic states, 2 runs (64 to 77 atoms): 107 to 346 s each on 16 vCPUs (AMD EPYC, Intel Xeon).", "optB88-vdW single point on a slab in our DFT code, with a search for lower electronic states, 2 runs (64 to 77 atoms): 42 to 72 s each on 16 vCPUs (AMD EPYC, Intel Xeon).", "RPBE single point on a slab in our DFT code, with a search for lower electronic states, 2 runs (64 to 77 atoms): 32 to 47 s each on 16 vCPUs (AMD EPYC, Intel Xeon).", "searches for saddles and their ends with a learned potential, and not DFT (77 atoms): 18 s on one shared H100.", "rev-vdW-DF2 force constants of an adsorbate by finite differences in our DFT code, 3 runs (77 atoms): 323 to 449 s each on 16 vCPUs (AMD EPYC, Intel Xeon)."]}